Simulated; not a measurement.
{"fragment": "Ni(EtCp)", "formula": "NiC7H9", "abbreviations": {"EtCp": "ethylcyclopentadienyl, C7H9"}, "face": "NiSi(111)", "about": "Part of a network of reactions for the thermal atomic layer deposition of NiSi on itself. The slab was cut from the crystal at rev-vdW-DF2's lattice (a = 5.156, b = 3.364, c = 5.600 Å), and is 8.2 Å thick, with its lowest 57% of atoms held and Ni and Si outermost. In rev-vdW-DF2 it had the lowest surface energy, by only 1 to 3%, of 39 endings of 9 low-index faces that aren't polar, each in its smallest cell, at chemical potentials midway between those of the film's equilibria with its two neighbouring solids. In rev-vdW-DF2's tests of this slab with Cl, CO and an adatom, a finer k-mesh than the energies' moved an energy of adsorption by up to 0.01 eV (0.8%), a wider cell (where the site was the same) by 0.009 eV (0.7%), and more held layers by 0.03 eV (2.3%), where the percentages are of those energies' mean size.", "method": "Plane-wave PAW DFT. rev-vdW-DF2 made the structures and vibrations, from starts that learned potentials proposed, and r²SCAN+rVV10, optB88-vdW and RPBE are single points on those structures. optB88-vdW is close kin to rev-vdW-DF2, so their agreement shows little, and RPBE has no dispersion, so it binds large fragments too weakly. A star marks what is adsorbed. Each fragment is alone in its cell on a clean face, where a film that grows is crowded and rough. Energies are electronic, with no zero-point energy unless they say so. The slab is Ni42Si48, with its lowest 51 atoms held, in a cell of 1.16 nm² by 25 Å, with a dipole correction. Its k-mesh is 2×2 shifted for structures and 3×3 shifted for energies, which are extrapolated from a Gaussian smearing of 0.2 eV. Each energy had a search for lower electronic states. rev-vdW-DF2's also tested for a magnet, and the other methods have spin only where it found one. Free molecules and solids were relaxed in rev-vdW-DF2 too, in cells and meshes of their own, and each method has one cutoff for them and the slab. Atoms count as bonded within 1.22 times the sum of their covalent radii plus 0.1 Å, and hollows of different stacking aren't told apart. Wavenumbers are with the slab held still, so by the reduced mass the stretch of a bond to one of its atoms is too low, by up to about half where that atom is much the lighter.", "search": "The learned potential PET-MAD relaxed 112 starts, which were made by docking it at random sites. It then tried 96 changes to the lowest. Another learned potential relaxed 144 more starts. DFT relaxed 5 of the proposed structures.", "known_errors": ["Against 9 binding energies of H, O and small molecules on Ru, Rh and Ir, derived from measurements, the mean absolute error was 0.33 eV (29% of the mean size) in rev-vdW-DF2, 0.49 (43%) in r²SCAN+rVV10, 0.33 (29%) in optB88-vdW and 0.29 (25%) in RPBE. In rev-vdW-DF2, all of them were too strong. RPBE's error is mostly that of NH₃ and two alkanes, which it binds too weakly or not at all. In rev-vdW-DF2, 7 differences between them of over 0.2 eV (0.61 on average) were 25% off, and 100% had the right sign. So rev-vdW-DF2 missed our pass mark (0.2 eV and 25%, with differences under 50% off and 85% right in sign). Trends between faces are barely tested. No measured case had a halogen, a precursor or a large ligand, or was on Mo or a compound.", "In all 26 whole reactions that were checked against tabulated enthalpies (of metal halides, carbonyls and RuO₄), all four methods put the way from the gaseous precursor to the film too far uphill, by a mean 1.6 to 1.9 eV a molecule (47% to 57% of the mean size). Their spread doesn't show this error, and how it's shared among the steps is unknown.", "A random 75 early fragments were searched again, about three times as hard and from another seed. In rev-vdW-DF2 that found a state over 0.1 eV lower (3% of a mean formation energy) in 6 of them, by at most 0.8 eV. The larger ones among them had had about 50 to 65 starts on PET-MAD, where later ones have 112."], "first_starts_that_became_something_else_on_PET-MAD": {"NiH(cyclo[C(CH2CH3)CCHCHCH])*": 1}, "formation_energy_eV": {"reaction": "Ni(solid) + 7 CH4(g) → Ni(EtCp)* + 9.5 H2(g)", "rev-vdW-DF2": 4.96, "r²SCAN+rVV10": 5.66, "optB88-vdW": 4.93, "RPBE": 6.93, "range": "2.00 eV, 36% of their mean size (0.73 eV without RPBE)", "signs": "agree"}, "in_rev-vdW-DF2": {"bonded": "Ni to 1 Ni and 3 Si", "bonds_to_the_slab_Å": {"Ni1–Si(s)": [2.29, 2.29, 2.36], "Ni1–Ni(s)": [2.61]}, "own_bonds_Å": {"C2–C6": 1.53, "Ni1–C9": 2.21, "C6–C9": 1.5, "Ni1–C10": 2.16, "C9–C10": 1.43, "Ni1–C12": 2.12, "C10–C12": 1.43, "Ni1–C14": 2.09, "C12–C14": 1.42, "Ni1–C16": 2.12, "C9–C16": 1.43, "C14–C16": 1.44}, "bader_charge_e": -0.26, "bader_charges_e": {"Ni1": -0.1, "C2": 0.03, "C6": 0.06, "C9": -0.06, "C10": -0.11, "C12": -0.1, "C14": -0.11, "C16": -0.11}, "work_function_eV": {"clean": 4.92, "with_it": 4.24}, "d_band_centre_of_the_bonded_atoms_when_clean_eV": -1.9, "largest_move_of_a_slab_atom_Å": 0.25, "wavenumbers_cm-1": "45 57 68 91 128 155 164 184 220 248 297 332 361 421 568 571 612 752 799 808 819 845 883 892 973 1004 1030 1042 1047 1059 1188 1213 1244 1290 1330 1356 1361 1378 1412 1436 1444 1462 2872 2916 2924 2986 3011 3123 3129 3136 3142", "poses_and_their_eV_above_it_on_the_structures_mesh": [["Ni to 1 Ni and 3 Si", 0.0], ["Ni to 1 Ni and 3 Si", 0.05], ["Ni to 1 Ni and 3 Si", 0.12], ["Ni to 2 Ni and 3 Si; C to 1 Si", 0.31]], "structure_Å": "Ni1 0.00 0.00 1.07; C2 0.95 3.40 3.10; H3 0.75 4.47 3.21; H4 1.66 3.10 3.88; H5 1.45 3.26 2.12; C6 -0.34 2.60 3.17; H7 -1.06 2.99 2.42; H8 -0.82 2.76 4.15; C9 -0.19 1.12 2.96; C10 -1.26 0.18 2.83; H11 -2.32 0.43 2.83; C12 -0.71 -1.14 2.72; H13 -1.28 -2.06 2.62; C14 0.71 -1.02 2.75; H15 1.43 -1.84 2.69; C16 1.03 0.38 2.89; H17 2.04 0.79 2.93; Si(s) -1.07 -1.40 -0.50; Ni(s) -1.92 0.87 -0.48; Si(s) 0.20 1.77 -0.37; Si(s) 1.82 -0.47 -0.24"}, "run_times": ["a search for a fragment's poses with the learned potential PET-MAD (107 atoms): 1,003 s on 16 vCPUs (AMD EPYC).", "relaxations with a learned potential, and not DFT (107 atoms): 31 s on one shared H100.", "rev-vdW-DF2 relaxation of a slab, 6 runs (90 to 107 atoms): 40 to 509 s each on 16 vCPUs (AMD EPYC).", "rev-vdW-DF2 single point on a slab, with a search for lower electronic states, 3 runs (90 to 107 atoms): 27 to 508 s each on 16 vCPUs (AMD EPYC).", "r²SCAN+rVV10 single point on a slab, with a search for lower electronic states, 2 runs (90 to 107 atoms): 126 to 214 s each on 16 vCPUs (AMD EPYC).", "optB88-vdW single point on a slab, with a search for lower electronic states, 2 runs (90 to 107 atoms): 44 to 82 s each on 16 vCPUs (AMD EPYC).", "RPBE single point on a slab, with a search for lower electronic states, 2 runs (90 to 107 atoms): 29 to 53 s each on 16 vCPUs (AMD EPYC).", "rev-vdW-DF2 force constants of an adsorbate by finite differences in the DFT code, 3 runs (107 atoms): 681 to 878 s each on 16 vCPUs (AMD EPYC)."]}